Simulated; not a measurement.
{"formula": "Ca2BiO2(AsO4)", "space_group": "Cmc2_1", "property": "point defect", "of": {"defect": "N on O's site", "site": ["O", "4a", 0, 0.1823, 0.7599]}, "method": {"name": "DD-RSH-CAM supercell at one k-point, with the atoms held where r²SCAN left them after a search in PBEsol, and corrected for its size", "program": "VASP 6.6.1, with our DFT code for the band gap and the permittivities, and pydefect 0.10.1 for the correction", "known_error": "Four deep acceptors' levels were 0.4 to 1.2 eV deeper than measured."}, "notes": ["VASP then ran DD-RSH-CAM on four of the defect's structures and on the perfect cell, with the atoms held. Those are the states that were stable in r²SCAN or might become so, and the hybrid hasn't tested any other charge. The valence-band top is the perfect cell's highest level, moved by r²SCAN's step from its k-point to the true top, and the gap of 5.8 eV is DD-RSH-CAM's by our DFT code. These values leave out spin–orbit coupling, which narrows the ground state's gap by 0.35 eV. DD-RSH-CAM's share of exact exchange falls from 100% at short range to 28% at long range, which is the inverse of the crystal's electronic permittivity, and is half way between at 0.4 Å.", "Only the nearest neighbours are listed, so longer bonds may be left out.", "The remaining notes are on the crystal's structure and ground state.", "With spin–orbit coupling a gap in r²SCAN is usually too narrow, so it needn't be nearer the real one than the gap without."], "caution": "Some of these results are doubtful; see the notes after them.", "values": {"host_band_gap_eV": 5.81, "stable_charges": [1, 0, -1], "transition_levels": [{"charges": "+1/0", "above_valence_band_eV": 0.89, "below_conduction_band_eV": 4.91}, {"charges": "0/-1", "above_valence_band_eV": 2.64, "below_conduction_band_eV": 3.16}]}, "structure": {"cell": {"a": 8.872, "b": 11.927, "c": 5.553}, "sites": [["Ca", "8b", 0.1973, 0.1061, 0], ["Bi", "4a", 0, 0.4099, 0.0096], ["As", "4a", 0, 0.1821, 0.4561], ["O", "4a", 0, 0.0522, 0.3276], ["O", "4a", 0, 0.1823, 0.7599], ["O", "8b", 0.1523, 0.4977, 0.7498], ["O", "8b", 0.1566, 0.2447, 0.344]], "relaxed_in": "r²SCAN", "starting_structure": "a measured one from the Crystallography Open Database"}, "ground_state": {"method": "r²SCAN", "program": "our DFT code", "energy_above_hull_meV_per_atom": 0, "magnetic_order": "none"}, "notes_on_the_results": {"notes": ["Charges from +1 to −1 were calculated, in a supercell of 80 atoms whose images lie 10.5 Å apart. There, at one mean-value k-point, away from Γ, VASP relaxed eleven defect structures with PBEsol, and then, with r²SCAN, the best at each charge that the defect held. A relaxation stops, often at its first step in the second functional, once it is predicted to gain under 4 meV more in the first or 8 meV in the second, and that gain is counted. One that runs out of steps may have up to 50 meV left. The size correction (after Kumagai and Oba) uses a static permittivity of 9.8 to 14.9 by axis. Of three sites it is on the one that is lowest at a charge of −1, by 0.07 and 0.65 eV in PBEsol. Its other charges were started only there, and on another site its levels may differ. Of the four sites that O has, only three were calculated.", "As the Fermi level rises through the gap, the defect's charge goes from +1 to 0, then −1. (+1/0) lies 0.89 eV above the valence-band top and 4.91 eV below the conduction-band bottom. (0/−1) lies 2.64 eV above the valence-band top and 3.16 eV below the conduction-band bottom.", "Counting from the valence-band top, the study from r²SCAN's energies, in HSE06's gap of 4.5 eV, has (+1/0) unsettled at 0.34 eV; (0/−1) at 1.77 eV. That puts (0/−1) 2.76 eV below HSE06's conduction-band bottom. That study's energy at a charge of 0 isn't plain r²SCAN's, whose self-interaction tends to spread a carrier. The trapped hole's energy is taken from its orbital, as calculated in the same structure without that carrier.", "At a charge of −1, it has 1 As at 1.71 Å and 2 Ca at 2.38 Å, where O had 1 As at 1.69 Å and 2 Ca at 2.38 Å. At a charge of 0, with one unpaired electron and 79% of the atoms' spin on one N, it has 1 As at 1.75 Å and 2 Ca at 2.41 Å, where O had 1 As at 1.69 Å and 2 Ca at 2.38 Å. At a charge of +1, it has 1 As at 1.83 Å, 1 Bi at 2.28 Å and 2 Ca at 2.54 Å, where O had 1 As at 1.69 Å and 2 Ca at 2.38 Å, and lies 0.6 Å off the site.", "At a charge of 0, DD-RSH-CAM leaves a force of 1.2 eV/Å, net of any in the perfect cell, on an atom, so that state might gain up to some tenths of an eV by relaxing. With self-interaction taken out, the study in r²SCAN traps a hole 1.77 eV from the valence-band top, at a charge of 0. Methods can differ by half an eV or more on such a carrier, even on one structure.", "In the study in r²SCAN, the last hole at a charge of +1 is bound hardly more deeply, if at all, than one that traps itself in the perfect crystal, which gains 0.53 eV with its self-interaction avoided. So it may belong or pass to the host, and that charge may not be stable. In our tests on nine oxides of Zn, Cd or main-group metals, DD-RSH-CAM's gap was always wider than the measured one, by 0.7 eV on average. So this gap may be too wide, and levels may lie nearer one edge or both than is given.", "The remaining notes are on the crystal's structure and ground state.", "Without spin–orbit coupling, a wide gap in r²SCAN of an oxide of Bi is typically within about 10% of the measured edge of absorption."]}, "run_times": {"this_property": ["Our DFT code, r²SCAN DFPT permittivity and Born charges with their ground state (20 atoms, 36 k-points, further k-points of its own for the field's response): 17 s on 16 vCPUs (AMD EPYC).", "Our DFT code, RPA@r²SCAN dielectric matrix at one q-point with its ground state (20 atoms, 2 k-points, 1,226 empty bands, 150 eV screening cutoff): 29 s on 16 vCPUs (AMD EPYC).", "Our DFT code, DD-RSH-CAM single point (20 atoms, 36 k-points): 1.8 min on 16 vCPUs (AMD EPYC).", "Our DFT code, DD-RSH-CAM's screened stand-in single point with band energies (20 atoms, 36 k-points, bands at 2 k-points): 2.4 min on 16 vCPUs (AMD EPYC).", "Our DFT code, r²SCAN single point (20 atoms, 36 k-points): 14 s on 4 vCPUs (AMD EPYC).", "Our DFT code, HSE06 single point with band energies (20 atoms, 36 k-points, bands at 2 k-points): 82 s on 16 vCPUs (AMD EPYC).", "Our DFT code, r²SCAN single point with band energies (20 atoms, 64 k-points, bands at 4 k-points): 23 s on 4 vCPUs (AMD EPYC).", "Our DFT code, r²SCAN DFPT Γ-point phonons, permittivity and Born charges with their ground state (20 atoms, 36 k-points, further k-points of its own for the field's response): 98 s on 4 vCPUs (AMD EPYC 9R45).", "pydefect, finite-size charge corrections, 19 runs: 2 to 4 s each on 4 vCPUs, summing to 43 s.", "Its runs, timed or not, include those on the perfect crystal, and the semilocal search for the defect's structures."]}}